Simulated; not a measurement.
{"formula": "Gd3GaO6", "space_group": "Cmc2_1", "property": "surface energy and band edges", "of": {"face": "(1 1 0)", "termination": "O, with Gd at 0.33 Å, O at 0.46 Å and Ga at 1.07 Å beneath it as cut"}, "method": {"name": "r²SCAN on a slab, with HSE06 for the band edges that are marked so", "program": "dft", "known_error": "Magnets with a gap are untested, and on ten faces of other crystals ionisation energies were on average 0.8 eV too low in r²SCAN and 0.4 eV off in HSE06, and up to 1.7 and 1.1 too low."}, "notes": ["The slab was started in the crystal's magnetic order, and no other was tried at the face.", "The band edges are the crystal's own, and leave out the face's states in the gap.", "The moments are sizes, for each element's outermost atoms, however deep those lie. Each is within a sphere whose radius is about 0.4 of its atom's shortest bond, so a change in that bond at the face changes the value by that alone.", "The cut breaks 20.3 Gd–O (2.40 to 2.61 Å) bonds per nm², for the two new faces together.", "The slab's atoms weren't shaken in DFT, so any distortion that orders the orbitals at the face may have been missed. In our tests with a U on six faces whose ions have a choice of orbitals, shaking lowered two surface energies, by 12 and 23%.", "The slab is bare and stoichiometric. A learned potential (PET-OMat, with Tb for Gd) chose its cut and starting positions, from which r²SCAN relaxed it, with its middle held. A reconstruction may have been missed.", "The remaining notes are on the crystal's structure and ground state.", "The gap in r²SCAN is typically 20 to 30% too narrow, by our tests.", "r²SCAN can choose the wrong magnetic order, or give one to a crystal that really has none."], "caution": "The crystal's structure or ground state is in some doubt; see the notes after the results.", "values": {"surface_energy_J_per_m2": 1.06, "ionisation_energy_eV": 5.42, "electron_affinity_eV": 1.28, "ionisation_energy_hse06_eV": 6.12, "electron_affinity_hse06_eV": 0.83, "gap_at_face_eV": 3.79, "empty_surface_states_below_conduction_bottom_eV": 0.36, "tensile_surface_stress_averaged_over_directions_N_per_m": 0.1, "outer_atoms_move_out_from_slab_middle_A": {"O": -0.24}, "moment_within_spheres_of_topmost_atoms_μB": {"Gd": 6.78}, "their_moment_within_spheres_in_the_crystal_μB": {"Gd": 6.84}}, "structure": {"cell": {"a": 8.984, "b": 11.264, "c": 5.477}, "sites": [["Gd", "4a", 0, 0.1032, 0], ["Gd", "8b", 0.193, 0.3944, 0.0452], ["Ga", "4a", 0, 0.3074, 0.5777], ["O", "4a", 0, 0.2846, 0.2456], ["O", "4a", 0, 0.4594, 0.7142], ["O", "8b", 0.1563, 0.2375, 0.7508], ["O", "8b", 0.16, 0.0152, 0.2741]], "relaxed_in": "r²SCAN", "starting_structure": "a measured one from the Crystallography Open Database", "slab": {"atoms": 60, "thickness_A": 21.1, "surface_cell": {"a": 5.48, "b": 7.2, "gamma": 90.0}}}, "ground_state": {"method": "r²SCAN", "program": "dft", "energy_above_hull_meV_per_atom": 0, "magnetic_order": "antiferromagnetic", "kind_of_order_is_decided_in_this_method": false}, "notes_on_the_results": {"notes": ["The remaining notes are on the crystal's structure and ground state.", "The magnetic order is undecided, since the lowest states are too close to rank with confidence."]}, "run_times": {"this_property": ["The learned potential PET-OMat, first guess at the structure, which DFT may not use (20 atoms): 13 s on 4 vCPUs (AMD EPYC).", "The learned potential PET-OMat, screening and relaxations of candidate slabs, 5 runs: from 56 s (at most 96 atoms, 1 face) to 5.7 min (at most 96 atoms, 12 faces) on 16 vCPUs, summing to 13 min.", "r²SCAN relaxation in a fixed cell, 6 runs (spin-polarised, cell with vacuum): from 3.5 min (40 atoms, 6 k-points, 7 steps) to 2.2 h (120 atoms, 4 k-points, 7 steps) on 16 vCPUs (AMD EPYC), summing to 3.3 h.", "r²SCAN single point, 18 runs (spin-polarised): from 34 s (20 atoms, 60 k-points) to 84 min (120 atoms, 6 k-points, cell with vacuum) on 16 vCPUs, summing to 3.4 h.", "r²SCAN single point (120 atoms, 40 k-points, spin-polarised, cell with vacuum): 5.5 h on 32 vCPUs (Intel Xeon).", "r²SCAN single point with band energies, 3 runs (spin-polarised, cell with vacuum): from 13 min (60 atoms, 12 k-points, bands at 22 k-points) to 84 min (120 atoms, 6 k-points, bands at 17 k-points) on 16 vCPUs (AMD EPYC), summing to 2.1 h.", "r²SCAN single point with band energies (20 atoms, 36 k-points, bands at 1 k-point, spin-polarised): 80 s on 4 vCPUs (AMD EPYC).", "HSE06 single point with band energies (20 atoms, 36 k-points, bands at 2 k-points, spin-polarised): 5.6 min on 16 vCPUs (AMD EPYC).", "HSE06 single point, 2 runs (40 atoms, 6 k-points, spin-polarised, cell with vacuum): 34 to 38 min each on 16 vCPUs.", "HSE06 single point (80 atoms, 4 k-points, spin-polarised, cell with vacuum): 3.1 h on 32 vCPUs (Intel Xeon).", "r²SCAN single point, with its SCF unconverged (120 atoms, 6 k-points, spin-polarised, cell with vacuum): 4.0 h on 16 vCPUs (AMD EPYC).", "r²SCAN single point, out of memory (120 atoms, 6 k-points, spin-polarised, cell with vacuum): 2 s on 32 vCPUs (AMD EPYC).", "Together these used 503 vCPU-hours.", "These runs were for 6 cuts of its faces together."]}}